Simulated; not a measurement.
{"formula": "CaPtP", "space_group": "I4_1md", "property": "plasma frequency and Fermi velocity", "method": {"name": "r²SCAN", "program": "The DFT code and BoltzTraP2 26.3.1", "known_error": "In our tests on 28 metals, its plasma frequencies missed the measured ones by 13% in the median and were mostly too high, most of all in the magnets Fe and FeSn, at 1.7 and 2.6 times the measured."}, "notes": ["BoltzTraP2 interpolated the bands from 1054 irreducible k-points. The sums over the Fermi surface are at 300 K, without spin–orbit coupling. The plasma frequency is Drude's, unscreened. All electrons are taken to have one mean free path λ, which isn't calculated. Correlations that make electrons heavier are left out."], "caution": "The crystal's structure or ground state is in some doubt; see the notes after the results.", "structure": {"cell": {"a": 4.113, "c": 41.848}, "sites": [["Ca", "4a", 0, 0, 0], ["Ca", "4a", 0, 0, 0.1668], ["Ca", "4a", 0, 0, 0.333], ["Pt", "4a", 0, 0, 0.5282], ["Pt", "4a", 0, 0, 0.6938], ["Pt", "4a", 0, 0, 0.8618], ["P", "4a", 0, 0, 0.4721], ["P", "4a", 0, 0, 0.6382], ["P", "4a", 0, 0, 0.8054]], "relaxed_in": "r²SCAN", "starting_structure": "a calculated one from the Open Quantum Materials Database"}, "values": {"plasma_frequency_eV": 3.31, "rms_fermi_velocity_1e5_m_per_s": 4.9, "resistivity_times_mean_free_path_1e-16_ohm_m2": 22.8, "lowest_plasma_frequency_eV": 2.35, "highest_plasma_frequency_eV": 3.7, "resistivity_times_mean_free_path_along_best_axis_1e-16_ohm_m2": 18.1, "resistivity_times_mean_free_path_along_worst_axis_1e-16_ohm_m2": 47.9}, "ground_state": {"method": "r²SCAN", "program": "dft", "energy_above_hull_meV_per_atom": 22, "magnetic_order": "none"}, "notes_on_the_results": {"notes": ["The plasma frequency is 3.70 eV in the ab plane and 2.35 along c, with a root mean square of 3.31. On their own k-mesh, these sums have 0.34 states per eV and atom at the Fermi level.", "The resistivity times λ is 18.1 × 10⁻¹⁶ Ω m² in the ab plane and 47.9 along c, with a harmonic mean of 22.8.", "The remaining notes are on the crystal's structure and ground state.", "The crystal lies 22 meV per atom above another structure of this formula, one from the Materials Project in space group Pmc2_1."]}, "run_times": {"this_property": ["r²SCAN single point with band energies, 10 runs (18 atoms, 121 k-points): from 33 s (bands at 35 k-points) to 3.1 min (bands at 320 k-points) on 16 vCPUs, summing to 17 min.", "BoltzTraP2, band interpolation and Boltzmann transport, 5 runs (18 atoms, 13 bands): from 3 s (35 irreducible k-points) to 12 s (1,054 irreducible k-points) on 4 vCPUs (AMD EPYC), summing to 26 s.", "Together these used 4.5 vCPU-hours."]}}